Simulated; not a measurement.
{"material": "amorphous SiO₂/largely crystalline HfO₂ with an oxide layer of 50% Mo and 50% Tm", "family": "dipole layers between amorphous silica and largely crystalline hafnia", "design": {"dopant": "Mo", "codopant": "Tm", "share": 50}, "added_cations_1e14_per_cm2": {"Mo": 3.63, "Tm": 3.63}, "method": "Learned potentials made this structure. NEP89 quenched the two films, and PET-MAD relaxed them, and then, with every mass set to 25 u, melted the middle of the stack at 5000 K, held it at 3200 K for 4.5 ps, cooled it to 1400 K in 9 ps and then to 100 K, and relaxed it. r²SCAN in our DFT code at 500 eV (PAW, Γ point, dipole correction) then relaxed it for up to 12 steps, towards 0.12 eV/Å. Atoms tagged 0 stayed where the potentials put them, and those tagged 2 moved as one body. The undoped stacks' and crystalline oxides' values were calculated beforehand in our DFT code, with the same PAW files. A threshold shift is the vacuum step of a blank, which is the same stack with a layer of HfO₂, less this stack's. The learned potential is poor for open 4f shells, so it melted Lu in place of Tm, and only the DFT relaxation tells the two apart. There Tm is trivalent, with its 4f electrons held in the core, so their levels are left out of the gap.", "check_against_measurements": "This method missed its check: for six elements, differences between mean shifts were 0.32 V off, where 0.25 was allowed and predicting no change gives 0.44. That supports a large change's direction, and not its size. The other quantities are unchecked. No measured shift was compared for Mo. No measured shift was compared for Tm.", "limits": "There is no silicon channel, gate metal or fixed charge, and the layer was put at the interface by hand. The potentials have no explicit long-range electrostatics. PET-MAD's energies favour large dipoles more than r²SCAN's do, so it probably exaggerates differences between layers. The slab's free faces can set its gap. The melt's height is fixed by an assumed volume for each oxide, which the added thickness mostly repeats.", "note": "This is one small glass. Its step scatters from glass to glass by 0.6 to 1.2 V, depending on the layer, so only the mean of many is a prediction. A state's shares are as our DFT code divides it among the atoms, and another division would give other shares.", "caution": "Some of these results are doubtful; see the notes after them.", "zero_of_the_shifts": "The blank only adds HfO₂ to HfO₂, which should shift nothing, yet its vacuum step lies 0.26 ± 0.05 V from that of the stack with no layer, for an unknown cause. So the zero of these shifts is unsure by about that much, and those from the blank were mostly more negative than the measured ones. This layer's mean shift is negative from the blank and positive from the stack with no layer, so the calculation doesn't show which way it moves a threshold.", "threshold_shift_of_all_cells_V": {"mean": -0.023, "standard_error": 0.073, "cells": 126, "mean_from_the_stack_with_no_layer": 0.239}, "r2SCAN": {"vacuum_step_hafnia_less_silica_eV": -1.152, "slab_gap_eV": 2.573, "highest_filled_state_shares": {"O": 0.95, "Si": 0.0, "Hf": 0.04, "Mo": 0.0, "Tm": 0.0}, "lowest_empty_state_shares": {"O": 0.36, "Si": 0.01, "Hf": 0.02, "Mo": 0.59, "Tm": 0.02}, "threshold_shift_V": -0.793, "largest_force_left_eV_per_angstrom": 0.111, "dopants": {"Mo": {"effective_coordination_number": 4.26, "oxygen_bond_angstrom": 1.814, "share_of_its_oxygens_on_Si": 0.12, "share_of_its_oxygens_on_Hf": 0.35}, "Tm": {"effective_coordination_number": 5.05, "oxygen_bond_angstrom": 2.176, "share_of_its_oxygens_on_Si": 0.05, "share_of_its_oxygens_on_Hf": 0.53}}, "Si_O_Si_bridges": 46, "oxygens_on_one_Si": 4, "O_O_bonds": 0}, "structure_from_the_learned_potentials": {"cell_angstrom": [10.5, 10.5, 30.0], "elements": "O O O O O Si Si O Si Si Si Si O O O O O O Si O O O Si O Si Si O Si Si O O O O O O Si O O O O Si O O O O Si Si Si O O O Si Si Si O O O O O O O Si O O O Si O O Si Si O O Hf Hf O Hf Hf O Hf O O O O O Hf O O O O Hf O O Hf Hf Hf Hf Hf O Hf O O Hf Hf O O O O O O O O Hf O O Hf O Hf O O O O O Hf O O Hf O O O O O Hf O O O O Hf O Hf O O O Hf O Mo Tm O O O O O Mo Tm O Mo O O O O O O Mo O Tm O O Tm O O O", "tags": "11100010101011010011110001001100010111001110101101010011110111000111000021212112221112111112212111112221211122222222222121111112212221112112122211111111111111111111111111", "positions_angstrom": [[7.35, 0.527, 9.862], [1.32, 7.887, 9.748], [10.394, 5.645, 12.773], [3.056, 2.138, 5.285], [9.836, 2.84, 7.577], [6.588, 8.017, 8.534], [9.439, 6.852, 12.067], [6.633, 6.939, 7.33], [2.83, 8.274, 9.347], [5.746, 5.693, 6.842], [5.948, 3.406, 11.277], [9.728, 3.36, 6.023], [9.516, 9.602, 10.305], [6.041, 3.705, 17.474], [7.892, 8.933, 8.38], [1.675, 9.19, 15.052], [4.562, 0.267, 6.452], [6.863, 2.815, 7.517], [6.542, 6.312, 11.308], [4.136, 8.53, 15.513], [6.831, 2.188, 11.874], [6.512, 7.306, 10.014], [1.737, 2.535, 6.118], [1.404, 1.349, 7.194], [3.181, 6.99, 6.698], [0.648, 6.429, 9.864], [0.522, 5.616, 8.526], [4.098, 9.515, 7.318], [9.503, 9.86, 11.895], [3.431, 9.411, 13.068], [2.936, 9.624, 8.47], [5.341, 8.984, 8.208], [10.031, 4.957, 6.148], [2.614, 0.778, 11.326], [1.696, 6.51, 6.296], [1.135, 1.543, 11.282], [3.612, 8.726, 10.683], [4.755, 5.532, 14.496], [3.284, 7.019, 8.332], [5.412, 4.876, 8.203], [3.724, 10.064, 11.625], [0.599, 1.675, 9.726], [6.801, 4.747, 10.932], [1.871, 3.975, 6.887], [3.557, 0.589, 15.07], [6.883, 3.196, 5.923], [1.262, 4.736, 12.201], [3.281, 9.605, 14.649], [3.531, 8.483, 6.196], [1.122, 3.09, 11.972], [0.426, 2.668, 5.162], [4.264, 5.228, 12.968], [5.512, 3.273, 8.318], [0.095, 1.511, 8.15], [9.678, 6.661, 10.483], [7.829, 6.665, 12.298], [1.533, 5.444, 10.782], [2.629, 5.124, 13.02], [6.562, 4.777, 5.793], [5.283, 0.084, 11.538], [0.1, 0.562, 12.136], [8.537, 10.156, 9.158], [9.449, 0.382, 8.052], [4.343, 6.039, 6.117], [8.344, 2.953, 5.315], [6.821, 0.624, 11.414], [5.372, 2.853, 9.861], [5.088, 6.357, 12.077], [0.892, 5.282, 6.988], [4.426, 1.811, 6.076], [4.299, 2.592, 7.499], [5.72, 2.302, 5.227], [7.405, 1.795, 24.407], [0.359, 2.752, 20.737], [2.152, 0.651, 24.827], [0.442, 8.021, 20.655], [3.904, 1.802, 24.407], [9.448, 3.03, 17.06], [7.446, 2.913, 20.731], [2.149, 5.905, 24.835], [0.401, 3.055, 22.828], [9.152, 8.344, 24.776], [5.896, 6.92, 20.299], [5.548, 9.407, 21.191], [3.956, 8.038, 20.66], [5.656, 0.651, 24.83], [1.831, 5.064, 17.424], [3.852, 6.631, 19.001], [2.256, 6.908, 20.937], [9.177, 0.22, 19.49], [9.261, 9.439, 21.156], [0.399, 5.58, 23.02], [3.899, 7.055, 24.405], [2.156, 5.427, 19.456], [9.152, 9.712, 23.298], [9.284, 5.408, 19.311], [7.363, 8.21, 20.78], [5.547, 4.227, 21.111], [5.513, 5.165, 19.196], [0.353, 9.275, 19.042], [9.149, 5.903, 24.838], [0.401, 1.798, 24.408], [5.653, 9.716, 23.302], [8.936, 6.982, 20.55], [5.651, 5.907, 24.834], [2.232, 9.353, 21.092], [7.365, 9.565, 19.367], [7.552, 1.632, 19.066], [7.404, 0.33, 23.01], [5.651, 3.093, 24.782], [9.152, 3.09, 24.79], [2.151, 9.718, 23.298], [2.148, 8.346, 24.771], [0.401, 8.306, 22.818], [7.402, 7.052, 24.407], [0.401, 0.333, 23.012], [9.151, 4.462, 23.315], [7.411, 3.052, 22.829], [5.648, 8.347, 24.777], [4.264, 9.196, 18.907], [3.902, 8.307, 22.818], [9.952, 8.488, 16.527], [5.698, 0.34, 19.287], [0.489, 6.577, 19.252], [1.719, 2.541, 16.491], [4.507, 7.881, 17.316], [8.892, 5.846, 17.442], [7.406, 8.302, 22.82], [3.901, 5.579, 23.022], [7.473, 0.066, 15.224], [3.905, 0.333, 23.014], [5.652, 4.467, 23.312], [2.153, 3.092, 24.782], [7.428, 4.495, 19.409], [3.823, 4.05, 19.146], [9.083, 1.661, 21.025], [0.4, 7.054, 24.404], [5.693, 1.71, 20.809], [3.857, 2.743, 20.719], [9.15, 0.646, 24.828], [0.302, 1.384, 19.217], [7.404, 5.579, 23.021], [2.149, 4.465, 23.311], [3.903, 3.055, 22.825], [1.138, 9.034, 16.8], [7.603, 1.856, 16.96], [4.789, 3.805, 12.345], [9.24, 4.199, 21.164], [4.702, 3.129, 15.417], [0.191, 4.682, 15.349], [7.973, 10.333, 12.284], [0.607, 3.822, 16.861], [3.756, 1.653, 16.782], [7.279, 4.442, 15.147], [7.942, 9.214, 16.19], [2.271, 7.806, 17.296], [0.37, 4.027, 19.08], [1.942, 0.054, 17.286], [5.704, 0.864, 17.346], [8.144, 7.846, 15.035], [2.127, 1.711, 21.043], [5.653, 4.528, 15.87], [5.394, 6.043, 17.07], [2.053, 0.24, 19.498], [9.838, 8.378, 12.553], [8.758, 0.014, 17.389], [8.92, 5.874, 15.455], [2.108, 4.212, 21.129], [3.825, 1.367, 19.083], [6.495, 8.603, 17.062]]}, "structure_after_r2SCAN": {"cell_angstrom": [10.5, 10.5, 30.0], "elements": "O O O O O Si Si O Si Si Si Si O O O O O O Si O O O Si O Si Si O Si Si O O O O O O Si O O O O Si O O O O Si Si Si O O O Si Si Si O O O O O O O Si O O O Si O O Si Si O O Hf Hf O Hf Hf O Hf O O O O O Hf O O O O Hf O O Hf Hf Hf Hf Hf O Hf O O Hf Hf O O O O O O O O Hf O O Hf O Hf O O O O O Hf O O Hf O O O O O Hf O O O O Hf O Hf O O O Hf O Mo Tm O O O O O Mo Tm O Mo O O O O O O Mo O Tm O O Tm O O O", "tags": "11100010101011010011110001001100010111001110101101010011110111000111000021212112221112111112212111112221211122222222222121111112212221112112122211111111111111111111111111", "positions_angstrom": [[7.376, 0.529, 9.857], [1.342, 7.851, 9.782], [10.405, 5.622, 12.841], [3.056, 2.138, 5.285], [9.836, 2.84, 7.577], [6.588, 8.017, 8.534], [9.444, 6.837, 12.099], [6.633, 6.939, 7.33], [2.834, 8.268, 9.345], [5.746, 5.693, 6.842], [5.97, 3.374, 11.256], [9.728, 3.36, 6.023], [9.534, 9.58, 10.294], [6.331, 3.374, 17.346], [7.892, 8.933, 8.38], [1.948, 8.903, 15.067], [4.562, 0.267, 6.452], [6.863, 2.815, 7.517], [6.544, 6.286, 11.306], [4.401, 8.161, 15.395], [6.865, 2.172, 11.867], [6.5, 7.286, 10.009], [1.737, 2.535, 6.118], [1.404, 1.349, 7.194], [3.181, 6.99, 6.698], [0.667, 6.392, 9.89], [0.522, 5.616, 8.526], [4.098, 9.515, 7.318], [9.517, 9.839, 11.885], [3.547, 9.284, 13.039], [2.936, 9.624, 8.47], [5.341, 8.984, 8.208], [10.031, 4.957, 6.148], [2.622, 0.713, 11.352], [1.696, 6.51, 6.296], [1.157, 1.508, 11.288], [3.658, 8.704, 10.652], [4.901, 5.279, 14.499], [3.284, 7.019, 8.332], [5.412, 4.876, 8.203], [3.764, 10.017, 11.628], [0.615, 1.658, 9.729], [6.818, 4.72, 10.925], [1.871, 3.975, 6.887], [3.933, 0.249, 15.124], [6.883, 3.196, 5.923], [1.295, 4.697, 12.25], [3.525, 9.309, 14.645], [3.531, 8.483, 6.196], [1.151, 3.052, 11.994], [0.426, 2.668, 5.162], [4.313, 5.136, 12.986], [5.512, 3.273, 8.318], [0.095, 1.511, 8.15], [9.704, 6.613, 10.523], [7.831, 6.658, 12.273], [1.53, 5.399, 10.819], [2.672, 5.09, 13.05], [6.562, 4.777, 5.793], [5.306, 0.078, 11.519], [0.104, 0.543, 12.134], [8.551, 10.146, 9.158], [9.449, 0.382, 8.052], [4.343, 6.039, 6.117], [8.344, 2.953, 5.315], [6.842, 0.61, 11.405], [5.397, 2.818, 9.846], [5.108, 6.297, 12.107], [0.892, 5.282, 6.988], [4.426, 1.811, 6.076], [4.299, 2.592, 7.499], [5.72, 2.302, 5.227], [7.755, 1.389, 24.325], [0.713, 2.372, 20.652], [2.502, 0.246, 24.744], [0.788, 7.622, 20.573], [4.255, 1.396, 24.325], [9.781, 2.697, 16.961], [7.786, 2.543, 20.644], [2.5, 5.499, 24.752], [0.752, 2.649, 22.746], [9.502, 7.939, 24.694], [6.259, 6.535, 20.182], [5.897, 9.006, 21.111], [4.31, 7.639, 20.569], [6.007, 0.245, 24.748], [2.201, 4.665, 17.323], [4.186, 6.254, 18.916], [2.606, 6.513, 20.857], [9.51, -0.144, 19.425], [9.623, 9.046, 21.066], [0.75, 5.174, 22.938], [4.25, 6.649, 24.322], [2.506, 5.046, 19.367], [9.503, 9.307, 23.216], [9.63, 5.018, 19.209], [7.709, 7.814, 20.695], [5.896, 3.84, 21.014], [5.859, 4.781, 19.059], [0.717, 8.873, 18.927], [9.5, 5.497, 24.755], [0.752, 1.392, 24.325], [6.004, 9.31, 23.22], [9.282, 6.592, 20.445], [6.002, 5.501, 24.752], [2.57, 8.949, 21.02], [7.715, 9.182, 19.292], [7.898, 1.261, 18.988], [7.755, -0.076, 22.927], [6.002, 2.688, 24.7], [9.503, 2.684, 24.708], [2.502, 9.313, 23.216], [2.499, 7.94, 24.688], [0.752, 7.9, 22.735], [7.753, 6.646, 24.324], [0.752, -0.073, 22.93], [9.502, 4.056, 23.233], [7.762, 2.647, 22.746], [5.999, 7.942, 24.694], [4.593, 8.827, 18.828], [4.253, 7.901, 22.736], [10.251, 8.13, 16.44], [6.059, -0.039, 19.212], [0.84, 6.183, 19.177], [2.035, 2.162, 16.341], [4.807, 7.527, 17.206], [9.252, 5.499, 17.344], [7.757, 7.896, 22.738], [4.251, 5.174, 22.939], [7.84, -0.27, 15.159], [4.256, -0.073, 22.932], [6.002, 4.061, 23.23], [2.504, 2.687, 24.7], [7.771, 4.108, 19.302], [4.168, 3.665, 19.053], [9.424, 1.278, 20.952], [0.751, 6.648, 24.322], [6.049, 1.32, 20.738], [4.214, 2.369, 20.644], [9.501, 0.24, 24.746], [0.655, 0.99, 19.157], [7.754, 5.173, 22.938], [2.5, 4.06, 23.229], [4.254, 2.649, 22.743], [1.433, 8.691, 16.833], [7.942, 1.498, 16.86], [4.773, 3.736, 12.281], [9.589, 3.815, 21.071], [5.078, 2.781, 15.258], [0.55, 4.312, 15.223], [7.985, 10.305, 12.265], [0.957, 3.457, 16.745], [4.127, 1.396, 16.771], [7.566, 4.217, 14.991], [8.277, 8.862, 16.122], [2.598, 7.454, 17.236], [0.714, 3.641, 18.969], [2.308, -0.301, 17.257], [6.058, 0.524, 17.286], [8.438, 7.511, 14.942], [2.484, 1.333, 20.976], [5.948, 4.223, 15.73], [5.716, 5.709, 16.987], [2.429, -0.149, 19.441], [9.859, 8.366, 12.546], [9.096, -0.339, 17.327], [9.301, 5.552, 15.339], [2.449, 3.826, 21.039], [4.189, 1.005, 19.024], [6.798, 8.284, 16.963]]}, "notes_on_the_results": {"known_limit": "Where our DFT code holds a lanthanide's 4f shell in the core, it uses pslibrary's PAW files with an added f projector. That projector was set by agreement with VASP, so a repeat in VASP isn't wholly independent. "}, "run_times": ["melt and quench of 2 cells with the learned potential PET-MAD, 64 runs (170 atoms): 2,460 to 6,256 s each on 4 vCPUs (AMD EPYC, Intel Xeon).", "r²SCAN relaxation in our DFT code, 127 runs (170 atoms): 142 to 1,276 s each on 16 vCPUs (AMD EPYC, Intel Xeon).", "HSE06 single point in our DFT code, 4 runs (170 atoms): 620 to 1,234 s each on 16 vCPUs (AMD EPYC, Intel Xeon)."]}